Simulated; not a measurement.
{"formula": "CaCu4ZnGa2", "space_group": "R-3m", "property": "Bader charges", "method": {"name": "r²SCAN, with Bader's analysis of the density", "program": "our DFT code", "known_error": "In our tests on over 100 crystals, our DFT code's and VASP's mean charges of an element differed by 0.01 e in the median, and by about 0.3 e at most, in perchlorates, where our DFT code's match a calculation with all the electrons."}, "notes": ["Sites are numbered by element in the order of the structure's list, and are given only where an element's atoms differ by 0.05 e or more.", "A Bader charge is not an oxidation state: in a salt it's usually smaller, and in an alloy it also counts how the atoms share the space.", "Our own script averages the atoms' charges, and gives any maximum of the density on a bond between two like atoms of a non-metal or metalloid to those atoms.", "Electrons between the atoms, as in an electride, count as an atom's unless the density has a maximum there."], "values": {"mean_charges_e": {"Ca": 1.4, "Cu": -0.35, "Zn": 0.17, "Ga": -0.08}, "charges_of_unlike_sites_e": {"Cu1": -0.12, "Cu2": -0.58}, "mean_basin_volumes_Å3": {"Ca": 14.4, "Cu": 16.0, "Zn": 12.2, "Ga": 17.8}}, "structure": {"cell": {"a": 4.121, "c": 25.699}, "sites": [["Ca", "3a", 0, 0, 0], ["Cu", "6c", 0, 0, 0.1335], ["Cu", "6c", 0, 0, 0.4084], ["Zn", "3b", 0, 0, 0.5], ["Ga", "6c", 0, 0, 0.2429]], "relaxed_in": "r²SCAN", "starting_structure": "a calculated one from the Alexandria database"}, "ground_state": {"method": "r²SCAN", "program": "our DFT code", "energy_above_hull_meV_per_atom": 112, "magnetic_order": "none"}, "run_times": {"this_property": ["Our DFT code, r²SCAN single point with Bader charges (8 atoms, 722 k-points): 42 s on 4 vCPUs (Intel Xeon)."]}}